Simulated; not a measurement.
{"formula": "Ba4Pt2Ga3", "space_group": "C2/m", "property": "relaxed structure and formation energy", "method": {"name": "r²SCAN", "program": "our DFT code", "known_error": "On alloys and other crystals with few anions or none in our tests, it missed measured formation enthalpies by 0.05 eV per atom and volumes by 1.5% on average. Its competing phases and elements may have used any of our builds. Put on one zero, their energies agreed within 0.13 meV per atom in nine of ten, but about one magnetic run in fifty ended in another state."}, "notes": ["A learned potential took the relaxation's first steps, and DFT finished it. No distortion of lower symmetry was looked for, except any that an order of spins or orbitals brings, so the crystal may be unstable against one.", "The values with spin–orbit coupling rest on a further run, with no atom moved. All the others leave it out. In our tests on six compounds, our DFT code and VASP differed by 0.01 eV per atom on average in the coupling's effect on the formation energy.", "The hull is built from a list of measured and predicted phases of these elements, in the same method. Most of those were relaxed by a learned potential and then loosely by DFT, which in a few left the potential's cell as it was.", "In our tests the cohesive energies of 22 transition metals missed by 0.4 eV per atom on average, and a compound carries its elements' errors in proportion.", "The states at the Fermi level are averaged over about 0.1 eV.", "A label such as Ba1 counts that element's sites, in the structure's order.", "The formation energy is relative to bcc Ba, fcc Pt and α-Ga.", "Our list of phases has no other structure of this formula, so none was compared."], "values": {"formation_energy_eV_per_atom": -0.64, "energy_above_hull_meV_per_atom": 103, "cohesive_energy_eV_per_atom": 3.75, "band_gap_eV": 0.0, "states_at_fermi_level_per_eV_per_atom": 0.55, "unenhanced_sommerfeld_coefficient_mJ_per_K2_per_mol_of_atoms": 1.3, "density_g_per_cm3": 7.04, "volume_Å3_per_atom": 30.1, "magnetic_order": "none", "formation_energy_with_spin_orbit_eV_per_atom": -0.626, "band_gap_with_spin_orbit_eV": 0.0, "states_at_fermi_level_with_spin_orbit_per_eV_per_atom": 0.56, "dimensions_of_bonding": 3, "is_polar": false, "nearest_neighbours_Å": {"Pt–Ga": 2.57, "Ba–Pt": 3.24, "Ba–Ga": 3.38}, "neighbours": {"Ba1": "4 Ga (1 at 3.38, 2 at 3.56 and 1 at 3.84 Å), 3 Pt (2 at 3.39 and 1 at 3.68 Å) and 7 Ba at 3.81 to 4.19 Å", "Ba2": "2 Pt at 3.24 and 3.51 Å, 6 Ga (2 at 3.56, 2 at 3.58 and 2 at 3.64 Å) and 6 Ba at 3.60 to 4.19 Å", "Pt": "4 Ga (2 at 2.57 and 2 at 2.64 Å), 1 Pt at 3.21 Å and 5 Ba at 3.24 to 3.68 Å", "Ga1": "4 Pt at 2.64 Å, 2 Ga at 2.79 Å and 6 Ba (4 at 3.64 and 2 at 3.84 Å)", "Ga2": "2 Pt at 2.57 Å, 1 Ga at 2.79 Å and 7 Ba (1 at 3.38, 4 at 3.56 and 2 at 3.58 Å)"}, "lowest_mixture_of_other_formulas": [{"formula": "BaPtGa", "space_group": "P2_13", "share_of_atoms": 0.455, "formation_energy_eV_per_atom": -0.92, "structure_is_from": "OQMD"}, {"formula": "Ba5Ga6", "space_group": "P6_3/mcm", "share_of_atoms": 0.333, "formation_energy_eV_per_atom": -0.515, "structure_is_from": "the Materials Project"}, {"formula": "Ba2Pt", "space_group": "R-3m", "share_of_atoms": 0.212, "formation_energy_eV_per_atom": -0.723, "structure_is_from": "Alexandria"}], "energy_above_that_mixture_meV_per_atom": 103}, "structure": {"cell": {"a": 17.328, "b": 4.188, "c": 7.88, "beta": 108.68}, "sites": [["Ba", "4i", 0.2338, 0, 0.1894], ["Ba", "4i", 0.4217, 0, 0.6049], ["Pt", "4i", 0.4163, 0, 0.0468], ["Ga", "2a", 0, 0, 0], ["Ga", "4i", 0.0956, 0, 0.7746]], "relaxed_in": "r²SCAN", "before_relaxation": {"source": "a calculated one from the Alexandria database", "space_group": "C2/m", "cell": {"a": 17.605, "b": 4.214, "c": 7.924, "beta": 108.78}, "sites": [["Ba", "4i", 0.2333, 0, 0.1922], ["Ba", "4i", 0.4234, 0, 0.6108], ["Pt", "4i", 0.4145, 0, 0.0456], ["Ga", "2a", 0, 0, 0], ["Ga", "4i", 0.0972, 0, 0.7723]]}}, "notes_on_the_results": {"notes": ["No moments survive from a start with parallel spins."]}, "run_times": {"relaxation_and_ground_state": ["The learned potential PET-MAD, first guess at the structure, which DFT may not use (9 atoms): 17 s on 4 vCPUs (AMD EPYC).", "Our DFT code, r²SCAN single point, 2 runs (9 atoms): 14 s (135 k-points, light settings) and 35 s (36 k-points, spin-polarised) on 4 vCPUs.", "Our DFT code, r²SCAN single point, 2 runs (9 atoms): 8 s (135 k-points, spin-polarised, light settings) and 12 s (405 k-points) on 16 vCPUs (AMD EPYC).", "Our DFT code, r²SCAN relaxation (9 atoms, 160 k-points, 5 steps): 13 s on 16 vCPUs (AMD EPYC).", "Our DFT code, r²SCAN single point with band energies (9 atoms, 200 k-points, bands at 282 k-points): 16 s on 16 vCPUs (Intel Xeon).", "Our DFT code, r²SCAN single point with density of states (9 atoms, 80 k-points, 640-point k-mesh for the density of states): 13 s on 16 vCPUs (AMD EPYC).", "Our DFT code, r²SCAN+SOC single point with density of states (9 atoms, 80 k-points, 640-point k-mesh for the density of states): 38 s on 16 vCPUs (AMD EPYC).", "Together these used 31 vCPU-minutes."]}}